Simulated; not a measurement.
{"formula": "Fe2AsS3", "space_group": "Pm", "property": "Bader charges", "method": {"name": "r²SCAN, with Bader's analysis of the density", "program": "our DFT code", "known_error": "In our tests on over 100 crystals, our DFT code's and VASP's mean charges of an element differed by 0.01 e in the median, and by about 0.3 e at most, in perchlorates, where our DFT code's match a calculation with all the electrons."}, "notes": ["Sites are numbered by element in the order of the structure's list, and are given only where an element's atoms differ by 0.05 e or more.", "A Bader charge is not an oxidation state: in a salt it's usually smaller, and in an alloy it also counts how the atoms share the space.", "Our own script averages the atoms' charges, and gives any maximum of the density on a bond between two like atoms of a non-metal or metalloid to those atoms.", "Electrons between the atoms, as in an electride, count as an atom's unless the density has a maximum there.", "The remaining notes are on the crystal's structure and ground state.", "Without a U, r²SCAN can turn an insulating sulfide or selenide with moments into a metal, as r²SCAN did GaV₄S₈ in our tests, though most such metals had no gap in HSE06 either.", "r²SCAN can give a metal moments that are too large, or that the real one lacks, and can choose the wrong order."], "values": {"mean_charges_e": {"Fe": 0.72, "As": 0.12, "S": -0.52}, "charges_of_unlike_sites_e": {"S1": -0.64, "S2": -0.47, "S3": -0.45}, "mean_basin_volumes_Å3": {"Fe": 9.5, "As": 16.6, "S": 16.6}}, "structure": {"cell": {"a": 4.624, "b": 3.323, "c": 5.554, "beta": 91.87}, "sites": [["Fe", "1a", 0, 0, 0], ["Fe", "1b", 0.4836, 0.5, 0.5127], ["As", "1a", 0.7996, 0, 0.3737], ["S", "1a", 0.1857, 0, 0.637], ["S", "1b", 0.2902, 0.5, 0.1315], ["S", "1b", 0.6986, 0.5, 0.8805]], "relaxed_in": "r²SCAN", "starting_structure": "a calculated one from the Materials Project"}, "ground_state": {"method": "r²SCAN", "program": "our DFT code", "energy_above_hull_meV_per_atom": 45, "magnetic_order": "antiferromagnetic"}, "run_times": {"this_property": ["Our DFT code, r²SCAN single point with Bader charges (12 atoms, 528 k-points, spin-polarised): 56 s on 16 vCPUs (AMD EPYC)."]}}